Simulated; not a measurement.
{"formula": "Na2TlCrBr6", "space_group": "R3", "property": "relaxed structure and formation energy", "method": {"name": "r²SCAN+U+rVV10 (U = 1 eV on Cr)", "program": "our DFT code", "known_error": "On oxides and halides with a U in our tests, it missed measured formation enthalpies by 0.03 eV per atom and volumes by 2% on average. Its competing phases and elements may have used any of our builds. Put on one zero, their energies agreed within 0.13 meV per atom in nine of ten, but about one magnetic run in fifty ended in another state."}, "notes": ["A learned potential took the relaxation's first steps, and DFT finished it. No distortion of lower symmetry was looked for, except any that an order of spins or orbitals brings, so the crystal may be unstable against one.", "The values with spin–orbit coupling rest on a further run, with no atom moved and the spins started along c. All the others leave it out. In our tests on six compounds, our DFT code and VASP differed by 0.01 eV per atom on average in the coupling's effect on the formation energy.", "The hull is built from a list of measured and predicted phases of these elements, in the same method. Most of those were relaxed by a learned potential and then loosely by DFT, which in a few left the potential's cell as it was.", "The energies of the metals with a U, and of O₂, F₂ and Cl₂, each have a shift that is fitted to measured formation enthalpies.", "A label such as Na1 counts that element's sites, in the structure's order.", "The formation energy is relative to bcc Na, hcp Tl, Cr's fitted energy and solid Br₂.", "Our list of phases has no other structure of this formula, so none was compared.", "In our tests on five chlorides and bromides, the gap in r²SCAN with a U was up to 1.5 eV too narrow.", "r²SCAN+U+rVV10 can choose the wrong magnetic order, or give one to a crystal that really has none."], "caution": "Some of these results are doubtful; see the notes after them.", "structure": {"cell": {"a": 7.2, "c": 19.744}, "sites": [["Na", "3a", 0, 0, 0], ["Na", "3a", 0, 0, 0.4779], ["Tl", "3a", 0, 0, 0.1853], ["Cr", "3a", 0, 0, 0.6685], ["Br", "9b", -0.0025, 0.2896, 0.7411], ["Br", "9b", 0.0325, 0.7368, 0.5912]], "relaxed_in": "r²SCAN+U+rVV10 (U = 1 eV on Cr)", "before_relaxation": {"source": "a calculated one from the Alexandria database", "space_group": "R3", "cell": {"a": 7.375, "c": 20.074}, "sites": [["Na", "3a", 0, 0, 0], ["Na", "3a", 0, 0, 0.4794], ["Tl", "3a", 0, 0, 0.19], ["Cr", "3a", 0, 0, 0.6732], ["Br", "9b", 0.0046, 0.2884, 0.7443], ["Br", "9b", 0.0228, 0.7372, 0.5965]]}}, "values": {"formation_energy_eV_per_atom": -1.252, "energy_above_hull_meV_per_atom": 63, "band_gap_eV": 1.69, "gap_is_direct": false, "least_direct_gap_eV": 1.81, "density_g_per_cm3": 4.39, "volume_Å3_per_atom": 29.55, "magnetic_order": "ferromagnetic", "kind_of_order_is_decided_in_this_method": false, "net_moment_μB_per_formula_unit": 3.0, "formation_energy_with_spin_orbit_eV_per_atom": -1.233, "band_gap_with_spin_orbit_eV": 1.65, "dimensions_of_bonding": 3, "is_polar": true, "nearest_neighbours_Å": {"Cr–Br": 2.53, "Na–Br": 2.87, "Tl–Br": 3.13}, "neighbours": {"Na1": "6 Br (3 at 2.87 and 3 at 2.97 Å) [NaBr₆ octahedron, angles 74 to 98°]", "Na2": "6 Br (3 at 2.91 and 3 at 3.02 Å) [NaBr₆ octahedron, angles 71 to 100°]", "Tl": "6 Br (3 at 3.13 and 3 at 3.38 Å) [TlBr₆ octahedron, angles 83 to 101°]", "Cr": "6 Br (3 at 2.53 and 3 at 2.54 Å) [CrBr₆ octahedron, angles 87 to 94°]", "Br1": "1 Cr at 2.54 Å, 2 Na at 2.91 and 2.97 Å and 1 Tl at 3.38 Å", "Br2": "1 Cr at 2.53 Å, 2 Na at 2.87 and 3.02 Å and 1 Tl at 3.13 Å"}, "shortest_distances_of_other_pairs_Å": {"Na–Tl": 3.66, "Na–Cr": 3.76}, "lowest_mixture_of_other_formulas": [{"formula": "Tl3Cr2Br9", "space_group": "P6_3/m", "share_of_atoms": 0.467, "formation_energy_eV_per_atom": -0.99, "structure_is_by_analogy": true}, {"formula": "NaBr", "space_group": "Fm-3m", "share_of_atoms": 0.4, "formation_energy_eV_per_atom": -1.8, "structure_is_from": "the Materials Project"}, {"formula": "CrBr3", "space_group": "R-3", "share_of_atoms": 0.133, "formation_energy_eV_per_atom": -0.996, "structure_is_from": "the Materials Project"}], "energy_above_that_mixture_meV_per_atom": 63}, "notes_on_the_results": {"notes": ["Another state ties with parallel spins, which are shown by convention.", "Through its 6 Br, Na1 shares a face with 1 Tl, edges with 3 Cr, and corners with 6 Na (Na–Br–Na 118 to 143°) and 3 Tl. Through its 6 Br, Na2 shares a face with 1 Cr, edges with 3 Tl, and corners with 6 Na (Na–Br–Na 118 to 143°) and 3 Cr. Through its 6 Br, Tl shares a face with 1 Na, edges with 3 Na, and corners with 3 Na and 6 Cr. Through its 6 Br, Cr shares a face with 1 Na, edges with 3 Na, and corners with 3 Na and 6 Tl.", "The magnetic order is undecided, since the lowest states are too close to rank with confidence. The spins lie 7.2 Å or more apart and hardly couple, so they would be paramagnetic at all but the lowest temperatures.", "The gap depends on the order: in r²SCAN+U+rVV10 and on the same k-points, another state, with opposed spins and no net moment, has a gap that is 0.14 eV wider.", "Occupations of the d shells' natural orbitals, out of 1 for each spin, with U = 1 eV on Cr: Cr, majority 0.99 × 3, 0.42 × 2 and minority 0.25 × 2, 0.07 × 3.", "The band gap is indirect, from a point near k = (0, 0, 0.83) to the zone-boundary point k = (0.5, 0, 0.5). Both edges of the gap belong to the majority spin. The least direct gap within one spin lies at a point near k = (0.33, 0, 0.5). Here k is in the reciprocal axes of the conventional cell."]}, "run_times": {"relaxation_and_ground_state": ["The learned potential PET-OMat, first guess at the structure, which DFT may not use (10 atoms): 10 s on 4 vCPUs (AMD EPYC).", "Our DFT code, r²SCAN+U+rVV10 single point, 3 runs (10 atoms, spin-polarised): from 15 s (50 k-points, light settings) to 19 s (4×4×4 k-mesh, light settings) on 4 vCPUs (Intel Xeon), summing to 52 s.", "Our DFT code, r²SCAN+U+rVV10 single point, 3 runs (20 atoms, spin-polarised, light settings): from 9 s (25 k-points) to 33 s (32 k-points) on 16 vCPUs (Intel Xeon), summing to 67 s.", "Our DFT code, r²SCAN+U+rVV10 relaxation, 4 runs (spin-polarised): from 21 s (10 atoms, 50 k-points, 7 steps) to 62 s (20 atoms, 100 k-points, 2 steps) on 16 vCPUs (Intel Xeon), summing to 2.1 min.", "Our DFT code, r²SCAN+U+rVV10 single point (10 atoms, 50 k-points, light settings): 61 s on 4 vCPUs (Intel Xeon).", "Our DFT code, r²SCAN+U+rVV10 single point with band energies, 2 runs (10 atoms, 200 k-points, spin-polarised): 22 s (bands at 44 k-points) and 51 s (bands at 41 k-points) on 16 vCPUs.", "Our DFT code, r²SCAN+U+rVV10 single point with band energies (10 atoms, 25 k-points, bands at 13 k-points, spin-polarised): 31 s on 4 vCPUs (Intel Xeon).", "Our DFT code, r²SCAN+U+rVV10+SOC single point with band energies (10 atoms, 25 k-points, bands at 13 k-points): 20 s on 16 vCPUs (Intel Xeon).", "Together these used 87 vCPU-minutes."]}}